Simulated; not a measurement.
{"formula": "Zr0.5Lu0.5Ge2", "space_group": "Cmcm", "property": "random alloy", "of": {"alloy": "Zr1-xLuxGe2", "x": 0.5}, "method": {"name": "r²SCAN on a special quasirandom cell of 60 atoms, at 0 K and without the entropy of mixing", "program": "The DFT code, and icet 4.0 for the arrangement", "known_error": "We have no test on such alloys, and in our tests on eight alloys of two metals, the mixing energy missed the measured or fitted one by 17 meV per atom on average, and by 48 in Cu–Au."}, "notes": ["Neither end member was found to have moments, and the cell was calculated without spin.", "The distances are means over each shared site's 10 nearest atoms.", "The formation energy is relative to hcp Lu (ferromagnetic in r²SCAN, unlike the real metal; the moments lower that metal by about 25 meV per Lu atom), ω-Zr (lower in r²SCAN than its usual form) and diamond Ge."], "values": {"mixing_energy_meV_per_atom": -5.2, "interaction_parameter_eV_per_shared_site": -0.062, "formation_energy_eV_per_atom": -0.611, "density_g_per_cm3": 8.12, "volume_Å3_per_atom": 18.98, "volume_above_vegards_law_percent": -0.6, "mean_nearest_neighbour_distances_Å": {"Zr–Ge": 2.93, "Lu–Ge": 2.95}}, "structure": {"cell": {"a": 3.877, "b": 15.464, "c": 3.799}, "sites": [[{"Zr": 0.5, "Lu": 0.5}, "4c", 0, 0.1058, 0.25], ["Ge", "4c", 0, 0.4451, 0.25], ["Ge", "4c", 0, 0.7491, 0.25]], "relaxed_in": "r²SCAN", "starting_structure": "one between the relaxed ZrGe2 and LuGe2, both begun in the structure of ZrGe2, which is a measured one from the Crystallography Open Database"}, "ground_state": {"method": "r²SCAN", "program": "dft", "energy_above_hull_meV_per_atom": 5}, "notes_on_the_results": {"notes": ["Among measured and predicted phases the hull is of LuZrGe4 (Amm2), and lies 10 meV per atom below the end members in this structure, from which the mixing energy is taken.", "The mixing energy takes the end members on the cell's own k-points, and would be −5.2 meV per atom with them on their usual meshes. In our tests on small cells of metals, the k-points left errors of up to 4 meV per atom in the mixing energy.", "The structure is the supercell's average, in ZrGe2's symmetry, and the atoms lie up to 0.06 Å from its sites. A learned potential took the relaxation's first steps, and DFT finished it.", "The crystal lies 5 meV per atom above another structure of this formula, one from OQMD in space group Amm2. That structure has a formation energy of −0.616 eV per atom and 19.1 Å³ per atom, and is listed with 6 atoms in its primitive cell. On its own mesh of k-points, that structure's gap is zero in r²SCAN."]}, "run_times": {"this_property": ["r²SCAN single point, 5 runs (6 atoms): from 6 s (270 k-points, light settings) to 12 s (800 k-points) on 4 vCPUs (AMD EPYC), summing to 43 s.", "r²SCAN relaxation (6 atoms, 360 k-points, 6 steps): 14 s on 4 vCPUs (AMD EPYC).", "r²SCAN single point with band energies, 2 runs (6 atoms, 432 k-points): 8 s (bands at 302 k-points) and 11 s (bands at 1,074 k-points) on 16 vCPUs (AMD EPYC).", "r²SCAN single point with band energies, 2 runs (6 atoms, 432 k-points): 6 s (bands at 24 k-points) and 6 s (bands at 18 k-points) on 4 vCPUs (AMD EPYC).", "The learned potential PET-MAD, first guess at the structure, which DFT may not use (6 atoms): 8 s on 4 vCPUs (AMD EPYC).", "r²SCAN single point, 6 runs (6 atoms): from 8 s (270 k-points, spin-polarised, light settings) to 32 s (800 k-points) on 4 vCPUs (Intel Xeon), summing to 97 s.", "r²SCAN single point (60 atoms, 80 k-points): 4.3 min on 16 vCPUs (Intel Xeon).", "r²SCAN relaxation (6 atoms, 320 k-points, 6 steps): 22 s on 4 vCPUs (Intel Xeon).", "r²SCAN relaxation, 2 runs: 13 s (6 atoms, 800 k-points, 5 steps) and 5.6 min (60 atoms, 36 k-points, 6 steps) on 16 vCPUs (Intel Xeon).", "r²SCAN single point with band energies (6 atoms, 384 k-points, bands at 302 k-points): 7 s on 16 vCPUs (Intel Xeon).", "The learned potential PET-MAD, relaxations of the shaken end members, with the choice of their supercell (60 atoms): 29 s on 4 vCPUs (AMD EPYC).", "icet and the learned potential PET-MAD, search for a special quasirandom structure, and its relaxation to start DFT from (60 atoms): 30 s on 4 vCPUs (AMD EPYC).", "Together these used 3.1 vCPU-hours.", "Its runs, timed or not, include those on its pure end members."]}}